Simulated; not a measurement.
{"formula": "La3Mg3Ir2In", "space_group": "P-62m", "property": "relaxed structure and formation energy", "method": {"name": "r²SCAN", "program": "our DFT code", "known_error": "On alloys and other crystals with few anions or none in our tests, it missed measured formation enthalpies by 0.05 eV per atom and volumes by 1.5% on average. Its competing phases and elements may have used any of our builds. Put on one zero, their energies agreed within 0.13 meV per atom in nine of ten, but about one magnetic run in fifty ended in another state."}, "notes": ["A learned potential took the relaxation's first steps, and DFT finished it. No distortion of lower symmetry was looked for, except any that an order of spins or orbitals brings, so the crystal may be unstable against one.", "The values with spin–orbit coupling rest on a further run, with no atom moved. All the others leave it out. In our tests on six compounds, our DFT code and VASP differed by 0.01 eV per atom on average in the coupling's effect on the formation energy.", "The hull is built from a list of measured and predicted phases of these elements, in the same method. Most of those were relaxed by a learned potential and then loosely by DFT, which in a few left the potential's cell as it was.", "In our tests the cohesive energies of 22 transition metals missed by 0.4 eV per atom on average, and a compound carries its elements' errors in proportion.", "The states at the Fermi level are averaged over about 0.1 eV.", "The formation energy is relative to double hcp La, hcp Mg, fcc Ir and tetragonal In.", "Our list of phases has no other structure of this formula, so none was compared."], "structure": {"cell": {"a": 7.569, "c": 4.365}, "sites": [["La", "3f", 0.4329, 0, 0], ["Mg", "3g", 0.7478, 0, 0.5], ["Ir", "2d", "1/3", "2/3", 0.5], ["In", "1a", 0, 0, 0]], "relaxed_in": "r²SCAN", "before_relaxation": {"source": "a calculated one from the Open Quantum Materials Database", "space_group": "P-62m", "cell": {"a": 7.589, "c": 4.366}, "sites": [["La", "3f", 0.432, 0, 0], ["Mg", "3g", 0.7467, 0, 0.5], ["Ir", "2d", "1/3", "2/3", 0.5], ["In", "1a", 0, 0, 0]]}}, "values": {"formation_energy_eV_per_atom": -0.552, "energy_above_hull_meV_per_atom": 65, "cohesive_energy_eV_per_atom": 4.28, "band_gap_eV": 0.0, "states_at_fermi_level_per_eV_per_atom": 0.67, "unenhanced_sommerfeld_coefficient_mJ_per_K2_per_mol_of_atoms": 1.59, "density_g_per_cm3": 7.58, "volume_Å3_per_atom": 24.06, "magnetic_order": "none", "formation_energy_with_spin_orbit_eV_per_atom": -0.541, "band_gap_with_spin_orbit_eV": 0.0, "states_at_fermi_level_with_spin_orbit_per_eV_per_atom": 0.68, "dimensions_of_bonding": 3, "is_polar": false, "nearest_neighbours_Å": {"Mg–Ir": 2.88, "Mg–In": 2.9, "La–Ir": 3.13}, "neighbours": {"La": "4 Ir at 3.13 Å, 6 Mg (2 at 3.23 and 4 at 3.59 Å), 1 In at 3.28 Å and 4 La at 3.89 Å", "Mg": "2 Ir at 2.88 Å, 2 In at 2.90 Å, 6 La (2 at 3.23 and 4 at 3.59 Å) and 2 Mg at 3.31 Å", "Ir": "3 Mg at 2.88 Å and 6 La at 3.13 Å", "In": "6 Mg at 2.90 Å and 3 La at 3.28 Å"}, "lowest_mixture_of_other_formulas": [{"formula": "LaMgIr", "space_group": "Pnma", "share_of_atoms": 0.667, "formation_energy_eV_per_atom": -0.655, "structure_is_from": "Alexandria"}, {"formula": "LaMgIn", "space_group": "P-62m", "share_of_atoms": 0.333, "formation_energy_eV_per_atom": -0.542, "structure_is_by_analogy": true}], "energy_above_that_mixture_meV_per_atom": 65}, "notes_on_the_results": {"notes": ["No lower state came from starting with parallel or opposed spins."]}, "run_times": {"relaxation_and_ground_state": ["The learned potential PET-MAD, first guess at the structure, which DFT may not use (9 atoms): 14 s on 4 vCPUs (AMD EPYC).", "Our DFT code, r²SCAN single point, 10 runs: from 11 s (9 atoms, 200 k-points, light settings) to 36 s (18 atoms, 100 k-points, spin-polarised, light settings) on 4 vCPUs (AMD EPYC), summing to 3.4 min.", "Our DFT code, r²SCAN single point, 3 runs (18 atoms, spin-polarised, light settings): from 24 s (100 k-points) to 32 s (144 k-points) on 16 vCPUs (AMD EPYC), summing to 87 s.", "Our DFT code, r²SCAN relaxation (9 atoms, 225 k-points, 5 steps): 24 s on 4 vCPUs (AMD EPYC).", "Our DFT code, r²SCAN relaxation (9 atoms, 588 k-points, 4 steps): 14 s on 16 vCPUs (AMD EPYC).", "Our DFT code, r²SCAN single point with band energies (9 atoms, 243 k-points, bands at 116 k-points): 14 s on 16 vCPUs (AMD EPYC).", "Our DFT code, r²SCAN single point with density of states (9 atoms, 112 k-points, 896-point k-mesh for the density of states): 23 s on 4 vCPUs (AMD EPYC).", "Our DFT code, r²SCAN+SOC single point with density of states (9 atoms, 112 k-points, 896-point k-mesh for the density of states): 26 s on 16 vCPUs (AMD EPYC).", "Together these used 55 vCPU-minutes."]}}